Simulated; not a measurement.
{"formula": "W6Ni6C", "space_group": "Fd-3m", "property": "orbital make-up of the electronic states", "method": {"name": "r²SCAN, with Löwdin's projections of the states", "program": "our DFT code", "known_error": "In our tests on 61 crystals, our DFT code and VASP agreed within 0.05 eV on a centre and 1 point on a share nine times in ten, but another choice of orbitals often changes a share by 10 to 60% of itself, and typically moves a centre by 0.1 eV, or by 0.3 for an early metal's d and 0.7 for a metal's p."}, "notes": ["Our DFT code projects the states on free atoms' orbitals, made orthogonal by Löwdin's method, and our own script averages over energy, so counts and shares are approximate.", "A shell's centre is the mean energy of the middle 80% of its filled states, over all its element's atoms, and its marks are the means around their 10% and 90% points. Its count includes its share of the bonds, so a formally empty shell has one too.", "Energies are from the Fermi level, and states are counted down to −12 eV, or −17 for W 5d and C 2p. A shell may have gaps between its marks, so its centre is a mean and needn't be a level. Weight in a distant band can pull a mark far out, and the centre too.", "Densities of states are of both spins, and are converged to about 5%, except beside narrow peaks and in dips. Those at the Fermi level are averaged over about 0.1 eV, so beside a steep edge they take in its tail.", "The rest of the states lies in shells that aren't named, such as most elements' outer s, or in no orbital, as between the atoms. Most metals' empty p shells aren't projected on, so their neighbours' counts and shares take in part of that weight.", "These states are calculated without spin–orbit coupling, which would split W 5d."], "values": {"filled_shells": {"W 5d": {"electrons_per_atom": 5.0, "centre_eV": -3.16, "lower_mark_eV": -6.0, "upper_mark_eV": -0.6}, "Ni 3d": {"electrons_per_atom": 8.8, "centre_eV": -2.46, "lower_mark_eV": -4.3, "upper_mark_eV": -0.7}, "C 2p": {"electrons_per_atom": 3.3, "centre_eV": -5.3, "lower_mark_eV": -7.3, "upper_mark_eV": -2.4}}, "states_at_the_fermi_level_per_eV_per_atom": 0.83, "mean_states_per_eV_per_atom_in_ranges_from_the_fermi_level": {"−1.5 to 0 eV": 1.17, "−0.3 to 0 eV": 1.04, "0 to 0.3 eV": 0.8, "0 to 1.5 eV": 0.61}, "shares_at_the_fermi_level_percent": {"Ni 3d": 50, "W 5d": 41, "C 2p": 1, "the rest": 8}, "states_at_the_fermi_level_per_eV_per_atom_of_its_element": {"W 5d": 0.73, "Ni 3d": 0.91, "C 2p": 0.082}}, "structure": {"origin_choice": 2, "cell": {"a": 10.839}, "sites": [["W", "48f", 0.4246, 0.125, 0.125], ["Ni", "16c", 0, 0, 0], ["Ni", "32e", 0.2085, 0.2085, 0.2085], ["C", "8b", 0.375, 0.375, 0.375]], "relaxed_in": "r²SCAN", "starting_structure": "a calculated one from the Materials Project"}, "ground_state": {"method": "r²SCAN", "program": "our DFT code", "energy_above_hull_meV_per_atom": 3, "magnetic_order": "none"}, "notes_on_the_results": {"notes": ["Within 1.5 eV of the Fermi level the density of states, per eV and atom and averaged over about 0.1 eV, is highest (1.71) at −1.25 eV. It stays above half of that from −2.23 to −0.88 eV, which reaches beyond those 1.5 eV. Within 1.5 eV of the Fermi level it is lowest (0.35) at +0.50 eV."]}, "run_times": {"this_property": ["Our DFT code, r²SCAN single point with density of states (26 atoms, 6×6×6 k-mesh, 11×11×11 k-mesh for the density of states): 36 s on 16 vCPUs (AMD EPYC)."]}}